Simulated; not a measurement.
{"formula": "Zr3NiIrAuZn3", "space_group": "P-6", "property": "optical response and colour of a metal", "method": {"name": "r²SCAN", "program": "dft", "known_error": "In our tests on 21 metals, its reflectance near 633 nm missed the measured one by 4 percentage points in the median, but by 19 to 28 in copper, TiN and AuAl₂, and in an earlier test by 38 in VN."}, "notes": ["The spectrum is that of independent particles, without local fields or spin–orbit coupling. The free electrons' damping isn't calculated, but taken as 0.1 eV. The transitions between bands are smeared by 0.1 eV, and their lifetimes, which would smooth peaks and dips, are left out.", "A reflectance is a flat surface's at normal incidence, and the colour is that of its mirror reflection in daylight. They and ε are means over polarisations. The film is free-standing and has that mean ε, and the sunlight is AM1.5G. The sphere is far smaller than the wavelength, and a value for a range is a mean over photon energy.", "The lowest plasmon is taken as the first energy at which ε₁ rises through zero with an ε₂ under 2, or under 5 if that zero is sharp. The strongest peak of energy loss can lie far higher. Over 8 eV ε₁ often grazes zero, so the plasmon can be many eV wide, and another zero could have counted. Its energy hasn't been tested against measurement."], "values": {"unscreened_plasma_energy_of_free_electrons_eV": 3.23, "least_unscreened_plasma_energy_over_polarisations_eV": 2.63, "polarisation_of_plasmon_and_onset": "along c", "lowest_plasmon_eV": 14.03, "interband_onset_eV": null, "reflectance_percent": {"450 nm": 56, "550 nm": 58, "633 nm": 56, "650 nm": 55}, "permittivity_at_633_nm": {"ε1": 4.9, "ε2": 27}, "interband_ε2": {"0.5 eV": 119, "0.75 eV": 38, "1 eV": 22, "1.25 eV": 21, "1.5 eV": 22, "2 eV": 26, "3 eV": 13, "5 eV": 8.9}, "colour_CIELAB": {"L*": 81, "a*": -3, "b*": 2, "C*": 4}, "sunlight_absorbed_by_an_opaque_piece_percent": 42, "daylight_through_a_10_nm_film_percent": 17, "width_of_hyperbolic_range_eV": 0.0, "absorption_of_a_small_sphere_in_water_um2_per_um3": {"400 to 700 nm": 14, "700 to 1350 nm": 5.4}, "mean_interband_ε2_from_800_to_2500_nm": 36}, "structure": {"cell": {"a": 7.164, "c": 3.417}, "sites": [["Zr", "3j", 0.074, 0.3333, 0], ["Ni", "1b", 0, 0, 0.5], ["Ir", "1d", "1/3", "2/3", 0.5], ["Au", "1e", "2/3", "1/3", 0], ["Zn", "3k", 0.3856, 0.3229, 0.5]], "relaxed_in": "r²SCAN", "starting_structure": "a calculated one from the Open Quantum Materials Database"}, "ground_state": {"method": "r²SCAN", "program": "dft", "energy_above_hull_meV_per_atom": 3, "magnetic_order": "none"}, "notes_on_the_results": {"notes": ["The free electrons' plasma energy is 3.23 eV (2.6 across c and 4.2 along c). The plasmon is given for light polarised along c, where the crystal conducts best. That polarisation's ε₁ first rises through zero at 1.57 eV, but with an ε₂ of 18 that is too damped to count as a plasmon. The lowest zero that is sharp, or has little loss, is the plasmon at 14.03 eV.", "Up to 8 eV, the mean ε₂ of the transitions between bands has a local peak of 26 at 2.0 eV. For light polarised along c, the ε₂ of the transitions between bands is already over 1 at 0.3 eV, the lowest energy that is looked at, so no onset is given. A clear window, in which it stays under 1 just above the plasmon, is looked for only where the plasmon lies under 5 eV.", "The absorption of a small sphere of it in water has no strong, clear peak between 0.5 and 5 eV, but rises to 57 μm² per μm³ by 5 eV. The sphere's plasmon needs ε₁ near −3.5 and a small ε₂.", "From 1.01 eV to 1.56 eV, ε₁ is negative for one polarisation and positive for another, and that is the widest of several such stretches. But to count as hyperbolic it has to be larger in size than ε₂ in both, and no such range is 0.05 eV wide. Within that stretch it comes nearest at 1.23 eV, where ε is 7.1 + 22i across c and −6.6 + 20i along c."]}, "run_times": {"this_property": ["r²SCAN single point with independent-particle optics (9 atoms, 468 k-points, 136 bands, k·p interpolation between the k-points): 1.7 min on 4 vCPUs (AMD EPYC)."]}}